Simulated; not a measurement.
{"formula": "Nb2FeRu5B2", "space_group": "P4/mbm", "property": "altermagnetism and spin splitting", "method": {"name": "r²SCAN", "program": "dft", "known_error": "Its classing of a given order agreed with a second analysis for all 137 antiferromagnets in our tests, and r²SCAN overstated the largest splitting by 40% in the one metal that we set against photoemission (Yang et al., arXiv:2405.12575)."}, "notes": ["The remaining notes are on the crystal's structure and ground state.", "r²SCAN can give a metal moments that are too large, or that the real one lacks, and can choose the wrong order."], "values": {"is_altermagnet": true, "largest_spin_moment_within_a_sphere_μB": 3.22, "wave_type": "g", "mean_splitting_in_the_top_1_eV_of_filled_states_eV": 0.018, "mean_splitting_in_the_bottom_1_eV_of_empty_states_eV": 0.014, "largest_splitting_in_those_filled_states_eV": 0.18, "largest_spin_polarisation_of_a_current_percent": 0, "is_clearly_below_other_sorts_of_order": true, "best_other_order_less_best_altermagnet_meV_per_magnetic_atom": 12}, "structure": {"cell": {"a": 9.225, "c": 2.984}, "sites": [["Nb", "4g", 0.1764, 0.6764, 0], ["Fe", "2a", 0, 0, 0], ["Ru", "2c", 0, 0.5, 0.5], ["Ru", "8j", 0.0713, 0.2141, 0.5], ["B", "4g", 0.3752, 0.8752, 0]], "relaxed_in": "r²SCAN", "starting_structure": "a calculated one from the Alexandria database"}, "ground_state": {"method": "r²SCAN", "program": "dft", "energy_above_hull_meV_per_atom": 0, "magnetic_order": "antiferromagnetic"}, "notes_on_the_results": {"notes": ["In the calculated order, spins are parallel out to 5.97 Å, and opposed in all of the Fe–Fe pairs at 6.52 Å and in all at 7.17 Å. The real crystal's pattern can be another.", "It is an altermagnet, of g-wave type. No translation or inversion takes one spin's atoms to the other's, but a twofold rotation does. So the two spins' bands are split, with a sign that changes across four surfaces through Γ. Of the orders that were searched, the best that isn't an altermagnet lies 12 meV per Fe higher. That compares the best order of each sort on the structure and k-points of the search's rougher runs, and so leaves out what each gains by relaxing. The two oppose about the same shares of the near pairs of spins, so a list of orders by those shares may show them as one. An order that alternates from cell to cell is no altermagnet. For each of the 5 distinct ways to double the cell, the one that is most like this order was also run, with no atom moved from this order's own relaxed structure. The lowest of those, which alternates across the (100) planes, lies 13 meV per Fe higher. The energy that is given for the best other order counts the lowest of the doubled cells too.", "The splittings leave out spin–orbit coupling, and are between each band and the same band of the other spin at its k-point. A mean splitting is over a mesh of 251 k-points that is skewed to keep off the planes where symmetry allows no splitting. The largest splitting found in the top 1 eV of the filled states is 0.18 eV, between −0.27 and −0.09 eV from the Fermi level, at a point near k = (0.3, 0.1, 0.37). Bands are paired in order of energy, which understates a splitting where they cross. By its symmetry, a current is unpolarised in every direction. Here k is in the reciprocal axes of the conventional cell."]}, "run_times": {"this_property": ["r²SCAN single point with band energies (20 atoms, 352 k-points, bands at 125 k-points, spin-polarised): 2.5 min on 16 vCPUs (Intel Xeon).", "r²SCAN single point, 6 runs (spin-polarised): from 8 s (20 atoms, 160 k-points) to 88 s (40 atoms, 80 k-points) on 16 vCPUs, summing to 3.4 min.", "Together these used 95 vCPU-minutes."]}}